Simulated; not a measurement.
{"material": "TaNi₂ on AlGaN₂(0001)", "family": "contacts to nitride semiconductors", "design": {"semiconductor": "AlGaN2", "face": "(0001)", "contact": "TaNi2"}, "name": "TaNi₂ on AlGaN₂(0001)", "semiconductor": "AlGaN2", "semiconductor_face": "(0001)", "contact": "TaNi2", "contact_structure": "relaxed from COD 1522278", "contact_space_group": "I4/mmm", "spin": "none, so any magnetic order is left out", "terminating_element": null, "segregated_element": null, "method": "Periodic cells of alternating semiconductor and contact, each with two interfaces and its own orientation of the contact, which takes the strain. The learned potential PET-MAD chose each cell's endings and arrangement. Our DFT code then relaxed all but the semiconductor's middle in r²SCAN (with that build's own PAW datasets, at 510 eV). That build's own runs of the bulk crystals set its energies and levels against tables of the crystals' lattices, energies of formation and HSE06 band edges. Those tables and the comparison with measurements were made beforehand, with older builds of our DFT code. A barrier joins r²SCAN's Fermi level to the bulk's HSE06 band edges through the electrostatic potential in that middle, with spin–orbit coupling in the valence edge. It is the named face's, and the interface energy is the mean of that face's and the opposite one's. The interface energy is against the bulk semiconductor and the strained contact, whose strain energy is the learned potential's, at the chemical potentials given, which are in the middle of any range that is left free, and against the pure element for any added atoms. That with no reservoir has each cell at the potentials that favour it least, of those that the two crystals allow with the difference between the two mixed elements held as given. A relaxation has settled once its forces are under 0.12 eV/Å and the next step promises under 0.03 eV, or once they are under 0.35 eV/Å and two steps have gained under 0.03 eV.", "check_against_measurements": {"summary": "This method failed its comparison with measurements on such contacts. Against published electron barriers of 13 contacts on GaN and AlN, it was 1.16 eV off (root mean square), though studies of n-type and p-type layers differ by more than that among themselves. Within one study, the difference between two contacts was 1.00 eV off, which is worse than the 0.42 eV of predicting none. AlGaN₂, BN, most compounds and interface energies are unchecked. That comparison came before the search was made to favour stoichiometric faces, and a rerun of most of its cases was still worse than predicting none. The calculated gaps of GaN and AlN are 3.15 and 5.61 eV, against a measured 3.43 (Liu et al., MRS Proceedings) and 6.02 (Physical Review B 82, 075208, 2010). So these values are this method's, and aren't known to be a real contact's.", "properties": {}}, "notes": ["across this face the ordered alloy is a stack of pure planes, and each face is tried with only three of its four endings, so which parent compound's layer the contact meets, and a surplus of up to a plane, needn't be a preference", "on this polar face the barrier is rough, as the potential's slope in the semiconductor's middle is followed in a straight line to the face", "every interface is clean and at 0 K; the search lets the outer 3 to 4 Å of each crystal mix, which for a reactive metal can take up most or all of the contact, as that may be only 11 Å thick", "the search is short and can miss the lowest arrangement, and the barriers have no image lowering or band bending", "the k-mesh is shifted to leave out the zone's centre, so states at a band's very edge aren't sampled; a negative barrier means that the Fermi level lies in the band, and its size is rough", "VASP supplied the band edges' small steps from the k-mesh to the true extrema, and the spin–orbit shift", "the two mixed elements' chemical potentials differ as the energies of formation of AlN and GaN do, or as nearly as the contact allows", "in choosing the cells, any more or less N than a stoichiometric face has was priced at whichever end of the semiconductor's range of chemical potentials favours it least", "AlGaN₂ is an ordered crystal, which stands for the alloy with equal parts", "the search could add or remove outer atoms, so the element that meets the contact needn't be the one that usually ends this face"], "caution": "Some of these results are doubtful; see the notes after them.", "electron_barrier_eV": 1.51, "hole_barrier_eV": 2.67, "hse06_band_gap_eV": 4.18, "interface_energy_J_per_m2": 1.25, "interface_energy_with_no_reservoir_J_per_m2": 1.95, "values_are": "means over the cells", "cells_without_a_result": 0, "barrier_standard_error_eV": 0.25, "barrier_standard_error_is": "from these cells' scatter", "chemical_potentials_against_the_elements_eV": {"Al": -2.6, "Ga": -0.65, "N": -0.65, "Ta": -0.48, "Ni": -0.24}, "cells": [{"contact_face": "(101)", "contact_strains_percent": [6.8, -3.2], "area_angstrom2": 68.5, "formula": "Al32Ga41N78Ni44Ta25", "electron_barrier_eV": 1.76, "hole_barrier_eV": 2.43, "interface_energy_J_per_m2": 1.28, "rough_electron_barrier_at_the_opposite_face_eV": 1.34, "k_mesh": [4, 4, 1], "largest_force_eV_per_angstrom": 0.114, "relaxation_settled": true, "thickest_mixed_layer_angstrom": 1.3, "contact_atoms": 69, "contact_atoms_over_3.6_angstrom_from_the_semiconductors": 39, "structure_from_the_learned_potential": {"lattice_angstrom": [[6.291, -0.0, 0.0], [-0.0, 10.896, 0.0], [2.663, -4.636, 37.545]], "species": ["Ni", "Ni", "Ni", "Ni", "Ni", "Ni", "Ni", "Ni", "Ni", "Ni", "N", "Ta", "Ta", "Ta", "Ta", "Ta", "Ni", "Ni", "Ni", "N", "N", "N", "N", "N", "N", "N", "Ga", "Ga", "Ga", "Ga", "Ga", "Ga", "Ga", "Ga", "N", "N", "N", "N", "N", "N", "N", "N", "Al", "Al", "Al", "Al", "Al", "Al", "Al", "Al", "N", "N", "N", "N", "N", "N", "N", "N", "Ga", "Ga", "Ga", "Ga", "Ga", "Ga", "Ga", "Ga", "N", "N", "N", "N", "N", "N", "N", "N", "Al", "Al", "Al", "Al", "Al", "Al", "Al", "Al", "N", "N", "N", "N", "N", "N", "N", "N", "Ga", "Ga", "Ga", "Ga", "Ga", "Ga", "Ga", "Ga", "N", "N", "N", "N", "N", "N", "N", "N", "Al", "Al", "Al", "Al", "Al", "Al", "Al", "Al", "N", "N", "N", "N", "N", "N", "N", "N", "Ga", "Ga", "Ga", "Ga", "Ga", "Ga", "Ga", "Ga", "N", "N", "N", "N", "N", "N", "N", "N", "Al", "Al", "Al", "Al", "Al", "Al", "Al", "Al", "N", "N", "N", "N", "N", "N", "N", "N", "Ga", "Ga", "Ga", "Ga", "Ga", "Ga", "Ga", "Ga", "N", "N", "N", "N", "Ni", "N", "N", "Ga", "Ta", "Ta", "Ta", "Ta", "Ta", "Ni", "Ni", "Ni", "Ni", "Ni", "Ni", "Ni", "Ni", "Ni", "Ni", "Ta", "Ta", "Ta", "Ta", "Ta", "Ni", "Ni", "Ni", "Ni", "Ni", "Ni", "Ni", "Ni", "Ni", "Ni", "Ta", "Ta", "Ta", "Ta", "Ta", "Ni", "Ni", "Ni", "Ni", "Ni", "Ni", "Ni", "Ni", "Ni", "Ni", "Ta", "Ta", "Ta", "Ta", "Ta"], "cartesian_positions_angstrom": [[3.659, 9.78, -14.722], [4.992, 3.248, -14.589], [2.436, 5.37, -14.472], [6.199, 7.54, -14.39], [1.214, 0.995, -14.37], [5.084, 0.891, -13.834], [0.155, 5.169, -13.727], [3.847, 7.256, -13.701], [2.733, 2.959, -13.69], [1.397, 9.379, -13.569], [3.308, 9.258, -12.908], [3.996, 4.958, -12.556], [2.946, 0.34, -12.559], [5.214, 8.907, -12.471], [1.586, 7.097, -12.454], [0.669, 2.836, -12.49], [0.326, 0.203, -12.212], [4.582, 2.578, -12.149], [6.271, 5.415, -11.484], [3.17, 5.454, -10.707], [4.814, 8.271, -10.557], [1.648, 8.097, -10.602], [1.447, 2.732, -10.568], [3.118, 0.047, -10.523], [0.003, 10.878, -10.375], [4.632, 2.712, -10.288], [1.529, 4.607, -9.946], [3.262, 7.269, -9.919], [0.041, 7.158, -9.896], [1.577, 9.919, -9.894], [4.823, 4.569, -9.816], [3.022, 1.852, -9.799], [4.69, 10.058, -9.774], [6.224, 1.788, -9.751], [3.181, 7.255, -7.969], [1.584, 4.55, -7.964], [0.018, 7.258, -7.938], [1.582, 9.962, -7.921], [4.725, 4.554, -7.884], [3.098, 1.815, -7.863], [4.704, 9.995, -7.861], [6.28, 1.817, -7.831], [1.596, 8.16, -7.341], [3.149, 5.454, -7.329], [4.735, 8.166, -7.323], [4.692, 2.723, -7.3], [0.015, 5.453, -7.314], [0.013, 10.883, -7.296], [3.122, 10.892, -7.288], [1.553, 2.742, -7.287], [0.004, -0.007, -5.42], [3.138, -0.0, -5.416], [1.564, 2.74, -5.417], [0.005, 5.45, -5.439], [4.705, 2.728, -5.424], [3.14, 5.452, -5.45], [1.581, 8.164, -5.455], [4.724, 8.166, -5.445], [4.717, 9.985, -4.753], [1.573, 9.978, -4.748], [-0.008, 1.818, -4.752], [4.716, 4.545, -4.756], [3.136, 1.82, -4.747], [1.574, 4.549, -4.746], [0.007, 7.265, -4.756], [3.15, 7.264, -4.756], [4.718, 9.988, -2.798], [1.573, 9.988, -2.798], [0.0, 1.816, -2.798], [4.718, 4.54, -2.798], [3.145, 1.816, -2.798], [1.573, 4.54, -2.798], [0.0, 7.264, -2.798], [3.145, 7.264, -2.798], [0.0, 0.0, -2.226], [3.145, -0.0, -2.226], [1.573, 2.724, -2.226], [-0.0, 5.448, -2.226], [4.718, 2.724, -2.226], [3.145, 5.448, -2.226], [1.573, 8.172, -2.226], [4.718, 8.172, -2.226], [0.0, 0.0, -0.334], [3.145, -0.0, -0.334], [1.573, 2.724, -0.334], [-0.0, 5.448, -0.334], [4.718, 2.724, -0.334], [3.145, 5.448, -0.334], [1.573, 8.172, -0.334], [4.718, 8.172, -0.334], [4.718, 9.988, 0.334], [1.573, 9.988, 0.334], [0.0, 1.816, 0.334], [4.718, 4.54, 0.334], [3.145, 1.816, 0.334], [1.573, 4.54, 0.334], [0.0, 7.264, 0.334], [3.145, 7.264, 0.334], [4.718, 9.988, 2.3], [1.573, 9.988, 2.3], [0.0, 1.816, 2.3], [4.718, 4.54, 2.3], [3.145, 1.816, 2.3], [1.573, 4.54, 2.3], [0.0, 7.264, 2.3], [3.145, 7.264, 2.3], [0.0, 0.0, 2.872], [3.145, -0.0, 2.872], [1.573, 2.724, 2.872], [-0.0, 5.448, 2.872], [4.718, 2.724, 2.872], [3.145, 5.448, 2.872], [1.573, 8.172, 2.872], [4.718, 8.172, 2.872], [-0.001, 0.0, 4.768], [3.15, -0.0, 4.765], [1.578, 2.729, 4.774], [-0.0, 5.445, 4.777], [4.718, 2.73, 4.768], [3.144, 5.449, 4.773], [1.567, 8.17, 4.772], [4.713, 8.167, 4.772], [4.719, 9.984, 5.419], [1.576, 9.991, 5.413], [0.0, 1.821, 5.412], [4.714, 4.544, 5.43], [3.152, 1.813, 5.419], [1.576, 4.544, 5.436], [-0.006, 7.261, 5.427], [3.139, 7.262, 5.428], [0.004, 1.827, 7.378], [1.583, 9.995, 7.38], [3.165, 1.805, 7.392], [4.711, 4.548, 7.41], [3.125, 7.263, 7.407], [4.724, 9.977, 7.393], [6.275, 7.258, 7.408], [1.582, 4.542, 7.428], [1.589, 2.704, 7.934], [0.009, 0.009, 7.92], [4.727, 2.732, 7.95], [1.552, 8.188, 7.94], [3.158, 10.885, 7.952], [6.285, 5.442, 7.966], [4.695, 8.165, 7.958], [3.152, 5.462, 7.993], [1.622, 2.674, 9.829], [0.016, 0.024, 9.801], [1.507, 8.211, 9.84], [4.724, 2.754, 9.863], [-0.001, 5.43, 9.888], [3.19, 10.866, 9.875], [4.659, 8.15, 9.878], [3.155, 5.487, 9.944], [1.59, 4.488, 10.439], [4.788, 9.97, 10.476], [6.252, 7.26, 10.472], [3.202, 1.785, 10.482], [0.012, 1.812, 10.52], [3.037, 7.32, 10.56], [1.573, 10.041, 10.57], [4.727, 4.544, 10.593], [1.584, 4.272, 12.379], [6.179, 7.238, 12.456], [2.672, 7.892, 12.507], [3.356, 1.648, 12.571], [0.057, 2.778, 12.686], [4.866, 4.399, 12.664], [5.186, 9.812, 12.427], [1.508, 0.784, 12.803], [1.009, 8.97, 13.168], [4.465, 8.058, 13.31], [5.058, 0.669, 13.355], [0.28, 5.438, 13.356], [3.134, 3.563, 13.389], [2.293, 7.191, 14.391], [4.381, 5.449, 14.606], [2.998, 1.236, 14.684], [5.414, 9.32, 15.159], [0.542, 2.604, 14.967], [3.068, 9.687, 15.062], [0.875, 0.171, 15.068], [6.212, 7.017, 15.387], [2.061, 5.011, 15.404], [4.567, 3.0, 15.593], [1.203, 8.976, 16.376], [3.802, 7.128, 16.318], [4.92, 0.543, 16.346], [6.148, 4.741, 16.418], [2.332, 2.725, 16.501], [1.491, 6.604, 17.337], [3.769, 4.702, 17.33], [2.57, 0.228, 17.21], [5.11, 8.923, 17.53], [0.045, 2.32, 17.498], [2.784, 8.661, 18.293], [5.397, 6.448, 18.271], [3.996, 2.176, 18.269], [0.345, 10.752, 18.331], [1.511, 4.257, 18.434], [5.484, 4.055, 19.258], [1.757, 1.765, 19.286], [0.553, 8.324, 19.245], [3.016, 6.21, 19.246], [4.238, 10.612, 19.19], [0.696, 5.88, 20.32], [3.21, 3.723, 20.232], [1.992, 10.198, 20.282], [4.485, 8.168, 20.059], [5.693, 1.607, 20.113], [2.25, 7.751, 21.199], [4.613, 5.734, 21.105], [3.42, 1.258, 21.217], [5.924, 10.068, 21.048], [0.909, 3.436, 21.142], [4.846, 3.164, 22.035], [1.086, 1.013, 22.075], [6.103, 7.621, 22.004], [2.401, 5.344, 22.159], [3.671, 9.708, 22.074]]}, "structure_relaxed_in_r2scan": {"lattice_angstrom": [[6.291, 0.0, 0.0], [0.0, 10.896, 0.0], [2.773, -4.403, 37.574]], "species": ["Ni", "Ni", "Ni", "Ni", "Ni", "Ni", "Ni", "Ni", "Ni", "Ni", "N", "Ta", "Ta", "Ta", "Ta", "Ta", "Ni", "Ni", "Ni", "N", "N", "N", "N", "N", "N", "N", "Ga", "Ga", "Ga", "Ga", "Ga", "Ga", "Ga", "Ga", "N", "N", "N", "N", "N", "N", "N", "N", "Al", "Al", "Al", "Al", "Al", "Al", "Al", "Al", "N", "N", "N", "N", "N", "N", "N", "N", "Ga", "Ga", "Ga", "Ga", "Ga", "Ga", "Ga", "Ga", "N", "N", "N", "N", "N", "N", "N", "N", "Al", "Al", "Al", "Al", "Al", "Al", "Al", "Al", "N", "N", "N", "N", "N", "N", "N", "N", "Ga", "Ga", "Ga", "Ga", "Ga", "Ga", "Ga", "Ga", "N", "N", "N", "N", "N", "N", "N", "N", "Al", "Al", "Al", "Al", "Al", "Al", "Al", "Al", "N", "N", "N", "N", "N", "N", "N", "N", "Ga", "Ga", "Ga", "Ga", "Ga", "Ga", "Ga", "Ga", "N", "N", "N", "N", "N", "N", "N", "N", "Al", "Al", "Al", "Al", "Al", "Al", "Al", "Al", "N", "N", "N", "N", "N", "N", "N", "N", "Ga", "Ga", "Ga", "Ga", "Ga", "Ga", "Ga", "Ga", "N", "N", "N", "N", "Ni", "N", "N", "Ga", "Ta", "Ta", "Ta", "Ta", "Ta", "Ni", "Ni", "Ni", "Ni", "Ni", "Ni", "Ni", "Ni", "Ni", "Ni", "Ta", "Ta", "Ta", "Ta", "Ta", "Ni", "Ni", "Ni", "Ni", "Ni", "Ni", "Ni", "Ni", "Ni", "Ni", "Ta", "Ta", "Ta", "Ta", "Ta", "Ni", "Ni", "Ni", "Ni", "Ni", "Ni", "Ni", "Ni", "Ni", "Ni", "Ta", "Ta", "Ta", "Ta", "Ta"], "cartesian_positions_angstrom": [[3.521, 9.439, -14.66], [4.977, 2.894, -14.585], [2.217, 5.235, -14.399], [6.251, 7.251, -14.241], [1.058, 0.895, -14.488], [4.965, 0.478, -13.829], [-0.059, 4.903, -13.671], [3.888, 6.957, -13.848], [2.678, 2.809, -13.776], [1.176, 9.36, -13.701], [2.982, 9.091, -12.779], [3.831, 4.757, -12.562], [2.813, 0.227, -12.577], [5.043, 8.749, -12.603], [1.8, 7.369, -12.455], [0.738, 2.754, -12.436], [0.302, 0.238, -12.217], [4.586, 2.384, -12.234], [6.254, 5.47, -11.502], [3.176, 5.425, -10.678], [4.801, 8.255, -10.57], [1.676, 8.109, -10.503], [1.442, 2.751, -10.511], [3.095, 0.049, -10.513], [0.02, 10.9, -10.352], [4.641, 2.71, -10.34], [1.498, 4.626, -9.946], [3.286, 7.245, -9.883], [0.047, 7.187, -9.918], [1.572, 9.94, -9.853], [4.833, 4.554, -9.845], [3.037, 1.861, -9.823], [4.697, 10.058, -9.835], [6.208, 1.794, -9.746], [3.189, 7.255, -7.931], [1.579, 4.562, -7.941], [0.017, 7.268, -7.927], [1.584, 9.971, -7.879], [4.729, 4.556, -7.887], [3.104, 1.824, -7.86], [4.705, 9.998, -7.877], [6.277, 1.826, -7.81], [1.596, 8.162, -7.342], [3.153, 5.452, -7.332], [4.742, 8.178, -7.327], [4.693, 2.73, -7.305], [0.011, 5.463, -7.324], [0.007, 10.889, -7.306], [3.132, 10.9, -7.297], [1.555, 2.749, -7.298], [0.004, -0.002, -5.414], [3.145, 0.005, -5.409], [1.567, 2.743, -5.41], [0.005, 5.455, -5.431], [4.707, 2.734, -5.414], [3.146, 5.453, -5.437], [1.584, 8.166, -5.441], [4.728, 8.174, -5.433], [4.72, 9.99, -4.757], [1.575, 9.983, -4.759], [-0.006, 1.821, -4.762], [4.72, 4.548, -4.761], [3.137, 1.824, -4.754], [1.575, 4.552, -4.753], [0.009, 7.268, -4.762], [3.154, 7.266, -4.762], [4.718, 9.988, -2.798], [1.573, 9.988, -2.798], [0.0, 1.816, -2.798], [4.718, 4.54, -2.798], [3.145, 1.816, -2.798], [1.573, 4.54, -2.798], [0.0, 7.264, -2.798], [3.145, 7.264, -2.798], [0.0, 0.0, -2.226], [3.145, 0.0, -2.226], [1.573, 2.724, -2.226], [0.0, 5.448, -2.226], [4.718, 2.724, -2.226], [3.145, 5.448, -2.226], [1.573, 8.172, -2.226], [4.718, 8.172, -2.226], [0.0, 0.0, -0.334], [3.145, 0.0, -0.334], [1.573, 2.724, -0.334], [0.0, 5.448, -0.334], [4.718, 2.724, -0.334], [3.145, 5.448, -0.334], [1.573, 8.172, -0.334], [4.718, 8.172, -0.334], [4.718, 9.988, 0.334], [1.573, 9.988, 0.334], [0.0, 1.816, 0.334], [4.718, 4.54, 0.334], [3.145, 1.816, 0.334], [1.573, 4.54, 0.334], [0.0, 7.264, 0.334], [3.145, 7.264, 0.334], [4.718, 9.988, 2.3], [1.573, 9.988, 2.3], [0.0, 1.816, 2.3], [4.718, 4.54, 2.3], [3.145, 1.816, 2.3], [1.573, 4.54, 2.3], [0.0, 7.264, 2.3], [3.145, 7.264, 2.3], [0.0, 0.0, 2.872], [3.145, 0.0, 2.872], [1.573, 2.724, 2.872], [0.0, 5.448, 2.872], [4.718, 2.724, 2.872], [3.145, 5.448, 2.872], [1.573, 8.172, 2.872], [4.718, 8.172, 2.872], [-0.001, 0.004, 4.76], [3.15, 0.001, 4.757], [1.578, 2.731, 4.766], [0.001, 5.448, 4.769], [4.718, 2.733, 4.762], [3.143, 5.452, 4.766], [1.566, 8.172, 4.766], [4.712, 8.171, 4.764], [4.719, 9.987, 5.428], [1.576, 9.994, 5.421], [0.0, 1.823, 5.419], [4.714, 4.548, 5.436], [3.152, 1.814, 5.425], [1.576, 4.546, 5.443], [-0.008, 7.264, 5.435], [3.139, 7.265, 5.436], [0.003, 1.83, 7.369], [1.58, 9.998, 7.371], [3.162, 1.805, 7.38], [4.711, 4.554, 7.4], [3.125, 7.269, 7.398], [4.724, 9.983, 7.385], [6.269, 7.262, 7.398], [1.58, 4.548, 7.417], [1.588, 2.709, 7.947], [0.01, 0.014, 7.944], [4.724, 2.735, 7.96], [1.548, 8.192, 7.953], [3.154, 10.886, 7.974], [6.284, 5.448, 7.984], [4.694, 8.174, 7.975], [3.152, 5.468, 8.01], [1.623, 2.683, 9.821], [0.02, 0.032, 9.809], [1.502, 8.211, 9.829], [4.722, 2.76, 9.844], [0.001, 5.435, 9.893], [3.185, 10.863, 9.878], [4.657, 8.164, 9.878], [3.161, 5.497, 9.943], [1.596, 4.492, 10.461], [4.791, 9.986, 10.511], [6.249, 7.273, 10.491], [3.201, 1.787, 10.495], [0.011, 1.825, 10.557], [3.034, 7.339, 10.574], [1.569, 10.042, 10.62], [4.728, 4.54, 10.612], [1.605, 4.276, 12.383], [6.172, 7.251, 12.46], [2.672, 7.904, 12.504], [3.367, 1.639, 12.503], [0.009, 2.807, 12.689], [4.871, 4.375, 12.649], [5.208, 9.82, 12.463], [1.502, 0.845, 12.913], [1.025, 8.972, 13.179], [4.448, 8.039, 13.354], [5.081, 0.696, 13.348], [0.331, 5.466, 13.376], [3.151, 3.521, 13.377], [2.264, 7.147, 14.41], [4.43, 5.422, 14.567], [3.057, 1.142, 14.728], [5.412, 9.371, 15.129], [0.632, 2.789, 14.918], [3.055, 9.647, 15.093], [0.829, 0.334, 15.237], [6.163, 7.06, 15.443], [2.139, 4.95, 15.444], [4.604, 2.923, 15.569], [1.184, 8.985, 16.359], [3.783, 7.065, 16.309], [4.848, 0.494, 16.391], [6.168, 4.746, 16.385], [2.378, 2.659, 16.482], [1.464, 6.609, 17.318], [3.839, 4.588, 17.354], [2.555, 0.148, 17.334], [5.108, 8.852, 17.507], [0.062, 2.275, 17.416], [2.788, 8.614, 18.276], [5.373, 6.419, 18.259], [4.02, 2.106, 18.333], [0.281, 10.75, 18.281], [1.52, 4.23, 18.35], [5.522, 3.986, 19.247], [1.722, 1.75, 19.268], [0.536, 8.288, 19.233], [3.02, 6.167, 19.206], [4.245, 10.535, 19.219], [0.698, 5.812, 20.265], [3.198, 3.711, 20.155], [1.98, 10.173, 20.212], [4.47, 8.087, 20.122], [5.698, 1.511, 20.191], [2.196, 7.732, 21.154], [4.613, 5.666, 21.105], [3.359, 1.273, 21.188], [5.941, 9.971, 21.096], [0.953, 3.324, 21.223], [4.827, 3.156, 22.004], [1.071, 0.878, 22.07], [6.111, 7.525, 22.025], [2.354, 5.306, 22.079], [3.657, 9.716, 22.066]]}}, {"contact_face": "(101)", "contact_strains_percent": [6.8, -3.2], "area_angstrom2": 68.5, "formula": "Al32Ga32N72Ni43Ta26", "electron_barrier_eV": 1.26, "hole_barrier_eV": 2.92, "interface_energy_J_per_m2": 1.22, "rough_electron_barrier_at_the_opposite_face_eV": 1.26, "k_mesh": [4, 4, 1], "largest_force_eV_per_angstrom": 0.062, "relaxation_settled": true, "thickest_mixed_layer_angstrom": 1.1, "contact_atoms": 69, "contact_atoms_over_3.6_angstrom_from_the_semiconductors": 40, "structure_from_the_learned_potential": {"lattice_angstrom": [[6.291, -0.0, 0.0], [-0.0, 10.896, 0.0], [-2.222, 0.934, 35.089]], "species": ["Ni", "Ni", "Ni", "Ni", "Ni", "Ni", "Ni", "Ni", "Ni", "Ni", "Ta", "Ta", "Ta", "Ta", "Ta", "Ni", "Ni", "Ni", "N", "N", "N", "N", "N", "N", "N", "N", "Ga", "Ga", "Ga", "Ga", "Ga", "Ga", "Ga", "Ga", "N", "N", "N", "N", "N", "N", "N", "N", "Al", "Al", "Al", "Al", "Al", "Al", "Al", "Al", "N", "N", "N", "N", "N", "N", "N", "N", "Ga", "Ga", "Ga", "Ga", "Ga", "Ga", "Ga", "Ga", "N", "N", "N", "N", "N", "N", "N", "N", "Al", "Al", "Al", "Al", "Al", "Al", "Al", "Al", "N", "N", "N", "N", "N", "N", "N", "N", "Ga", "Ga", "Ga", "Ga", "Ga", "Ga", "Ga", "Ga", "N", "N", "N", "N", "N", "N", "N", "N", "Al", "Al", "Al", "Al", "Al", "Al", "Al", "Al", "N", "N", "N", "N", "N", "N", "N", "N", "Ga", "Ga", "Ga", "Ga", "Ga", "Ga", "Ga", "Ga", "Al", "Al", "N", "N", "N", "N", "N", "N", "N", "Al", "Al", "Al", "Al", "N", "Al", "Al", "Ta", "N", "N", "N", "N", "N", "N", "Ta", "N", "Ni", "Ta", "Ta", "N", "Ta", "Ta", "Ni", "Ni", "Ni", "Ni", "Ni", "Ni", "Ni", "Ni", "Ni", "Ta", "Ta", "Ta", "Ta", "Ta", "Ni", "Ni", "Ni", "Ni", "Ni", "Ni", "Ni", "Ni", "Ni", "Ni", "Ta", "Ta", "Ta", "Ta", "Ta", "Ni", "Ni", "Ni", "Ni", "Ni", "Ni", "Ni", "Ni", "Ni", "Ni", "Ta", "Ta", "Ta", "Ta", "Ta"], "cartesian_positions_angstrom": [[5.901, 10.613, -14.576], [2.229, 8.286, -14.597], [3.439, 1.846, -14.487], [0.952, 4.058, -14.453], [4.612, 6.299, -14.387], [1.959, 10.736, -13.794], [5.823, 2.103, -13.776], [3.252, 4.246, -13.682], [0.698, 6.501, -13.723], [4.337, 8.897, -13.574], [1.718, 2.386, -12.621], [0.854, 8.782, -12.588], [5.702, 4.76, -12.609], [3.98, 0.225, -12.539], [2.882, 6.284, -12.529], [0.11, 0.217, -12.252], [5.156, 7.271, -12.173], [4.208, 2.663, -12.187], [1.587, 8.2, -10.694], [6.189, 5.374, -10.638], [3.287, 10.872, -10.574], [1.552, 2.701, -10.583], [3.03, 5.549, -10.571], [4.766, 8.115, -10.47], [0.07, 0.007, -10.393], [4.671, 2.774, -10.377], [1.514, 4.528, -9.922], [0.051, 7.208, -9.874], [1.679, 10.022, -9.877], [6.256, 1.841, -9.843], [3.135, 1.788, -9.828], [4.82, 9.921, -9.828], [3.151, 7.343, -9.808], [4.593, 4.588, -9.815], [1.553, 4.535, -7.958], [0.032, 7.246, -7.928], [1.61, 9.978, -7.925], [3.138, 7.278, -7.892], [3.126, 1.801, -7.892], [4.684, 4.567, -7.89], [4.741, 9.972, -7.888], [6.284, 1.829, -7.892], [0.022, 0.004, -7.325], [4.704, 2.728, -7.314], [4.738, 8.163, -7.309], [6.284, 5.44, -7.314], [1.56, 2.724, -7.31], [3.111, 5.454, -7.306], [3.167, 10.884, -7.298], [1.576, 8.18, -7.297], [0.01, 0.0, -5.442], [3.152, -0.003, -5.426], [1.571, 2.73, -5.434], [-0.005, 5.446, -5.44], [4.712, 2.728, -5.436], [3.129, 5.451, -5.435], [1.569, 8.175, -5.428], [4.724, 8.164, -5.435], [4.729, 9.987, -4.754], [1.576, 9.992, -4.747], [-0.003, 1.818, -4.756], [4.709, 4.542, -4.755], [3.143, 1.818, -4.752], [1.565, 4.54, -4.746], [0.002, 7.26, -4.747], [3.145, 7.267, -4.75], [4.718, 9.988, -2.798], [1.573, 9.988, -2.798], [0.0, 1.816, -2.798], [4.718, 4.54, -2.798], [3.145, 1.816, -2.798], [1.573, 4.54, -2.798], [0.0, 7.264, -2.798], [3.145, 7.264, -2.798], [0.0, 0.0, -2.226], [3.145, -0.0, -2.226], [1.573, 2.724, -2.226], [-0.0, 5.448, -2.226], [4.718, 2.724, -2.226], [3.145, 5.448, -2.226], [1.573, 8.172, -2.226], [4.718, 8.172, -2.226], [0.0, 0.0, -0.334], [3.145, -0.0, -0.334], [1.573, 2.724, -0.334], [-0.0, 5.448, -0.334], [4.718, 2.724, -0.334], [3.145, 5.448, -0.334], [1.573, 8.172, -0.334], [4.718, 8.172, -0.334], [4.718, 9.988, 0.334], [1.573, 9.988, 0.334], [0.0, 1.816, 0.334], [4.718, 4.54, 0.334], [3.145, 1.816, 0.334], [1.573, 4.54, 0.334], [0.0, 7.264, 0.334], [3.145, 7.264, 0.334], [4.718, 9.988, 2.3], [1.573, 9.988, 2.3], [0.0, 1.816, 2.3], [4.718, 4.54, 2.3], [3.145, 1.816, 2.3], [1.573, 4.54, 2.3], [0.0, 7.264, 2.3], [3.145, 7.264, 2.3], [0.0, 0.0, 2.872], [3.145, -0.0, 2.872], [1.573, 2.724, 2.872], [-0.0, 5.448, 2.872], [4.718, 2.724, 2.872], [3.145, 5.448, 2.872], [1.573, 8.172, 2.872], [4.718, 8.172, 2.872], [-0.002, 0.007, 4.771], [3.146, 0.001, 4.781], [1.56, 2.729, 4.781], [-0.003, 5.441, 4.781], [4.718, 2.726, 4.783], [3.148, 5.444, 4.778], [1.58, 8.172, 4.776], [4.716, 8.176, 4.774], [4.726, 9.992, 5.42], [1.563, 9.992, 5.412], [-0.005, 1.812, 5.43], [4.715, 4.54, 5.43], [3.136, 1.824, 5.394], [1.577, 4.545, 5.43], [0.0, 7.264, 5.393], [3.153, 7.257, 5.422], [0.004, 5.473, 7.94], [4.691, 2.698, 7.948], [6.3, 7.265, 7.358], [3.121, 1.831, 7.379], [4.732, 9.994, 7.405], [1.558, 9.994, 7.39], [3.164, 7.249, 7.408], [6.281, 1.81, 7.442], [1.583, 4.549, 7.413], [4.746, 8.16, 7.928], [1.576, 8.167, 7.885], [3.144, 0.008, 7.882], [1.565, 2.743, 7.952], [4.719, 4.528, 7.442], [6.287, 10.892, 8.032], [3.156, 5.445, 8.023], [6.271, 3.752, 10.702], [4.799, 8.205, 9.836], [3.118, 0.01, 9.774], [1.592, 8.17, 9.802], [1.526, 2.748, 9.891], [0.121, 10.864, 9.997], [3.119, 5.411, 9.952], [3.218, 9.101, 10.562], [0.066, 5.543, 9.828], [4.282, 1.381, 10.392], [1.665, 0.933, 10.802], [6.25, 9.031, 10.914], [4.775, 2.759, 11.458], [1.588, 6.39, 10.828], [3.112, 3.721, 11.051], [4.72, 6.214, 11.033], [5.677, 0.264, 12.09], [0.718, 4.94, 12.58], [1.932, 9.311, 12.558], [4.304, 9.113, 12.902], [5.369, 2.837, 13.22], [0.201, 7.356, 12.96], [2.957, 4.99, 13.172], [1.552, 0.685, 13.245], [3.916, 0.76, 13.814], [1.47, 3.014, 13.887], [5.133, 5.363, 13.955], [2.644, 7.364, 13.848], [6.361, 9.659, 14.078], [4.922, 7.754, 14.974], [3.698, 3.315, 14.925], [1.168, 5.575, 14.97], [2.54, 9.78, 14.895], [6.164, 1.236, 14.999], [3.496, 5.776, 15.788], [2.284, 1.323, 15.733], [6.0, 3.648, 15.764], [1.005, 7.947, 15.834], [4.718, 10.238, 15.917], [0.8, 10.395, 16.784], [5.779, 6.086, 16.811], [3.297, 8.223, 16.798], [4.512, 1.743, 16.771], [2.022, 3.856, 16.74], [5.585, 8.546, 17.768], [4.324, 4.211, 17.735], [1.851, 6.248, 17.647], [3.08, 10.718, 17.776], [0.576, 1.943, 17.623], [4.081, 6.696, 18.784], [2.85, 2.307, 18.677], [0.393, 4.382, 18.653], [1.66, 8.698, 18.616], [5.397, 0.066, 18.66], [1.419, 0.342, 19.561], [0.18, 6.83, 19.571], [3.883, 9.128, 19.68], [5.218, 2.516, 19.556], [2.7, 4.719, 19.613]]}, "structure_relaxed_in_r2scan": {"lattice_angstrom": [[6.291, 0.0, 0.0], [0.0, 10.896, 0.0], [-2.3, 0.823, 35.098]], "species": ["Ni", "Ni", "Ni", "Ni", "Ni", "Ni", "Ni", "Ni", "Ni", "Ni", "Ta", "Ta", "Ta", "Ta", "Ta", "Ni", "Ni", "Ni", "N", "N", "N", "N", "N", "N", "N", "N", "Ga", "Ga", "Ga", "Ga", "Ga", "Ga", "Ga", "Ga", "N", "N", "N", "N", "N", "N", "N", "N", "Al", "Al", "Al", "Al", "Al", "Al", "Al", "Al", "N", "N", "N", "N", "N", "N", "N", "N", "Ga", "Ga", "Ga", "Ga", "Ga", "Ga", "Ga", "Ga", "N", "N", "N", "N", "N", "N", "N", "N", "Al", "Al", "Al", "Al", "Al", "Al", "Al", "Al", "N", "N", "N", "N", "N", "N", "N", "N", "Ga", "Ga", "Ga", "Ga", "Ga", "Ga", "Ga", "Ga", "N", "N", "N", "N", "N", "N", "N", "N", "Al", "Al", "Al", "Al", "Al", "Al", "Al", "Al", "N", "N", "N", "N", "N", "N", "N", "N", "Ga", "Ga", "Ga", "Ga", "Ga", "Ga", "Ga", "Ga", "Al", "Al", "N", "N", "N", "N", "N", "N", "N", "Al", "Al", "Al", "Al", "N", "Al", "Al", "Ta", "N", "N", "N", "N", "N", "N", "Ta", "N", "Ni", "Ta", "Ta", "N", "Ta", "Ta", "Ni", "Ni", "Ni", "Ni", "Ni", "Ni", "Ni", "Ni", "Ni", "Ta", "Ta", "Ta", "Ta", "Ta", "Ni", "Ni", "Ni", "Ni", "Ni", "Ni", "Ni", "Ni", "Ni", "Ni", "Ta", "Ta", "Ta", "Ta", "Ta", "Ni", "Ni", "Ni", "Ni", "Ni", "Ni", "Ni", "Ni", "Ni", "Ni", "Ta", "Ta", "Ta", "Ta", "Ta"], "cartesian_positions_angstrom": [[5.924, 10.72, -14.587], [2.271, 8.378, -14.552], [3.5, 1.883, -14.543], [0.988, 4.202, -14.379], [4.633, 6.387, -14.465], [1.976, 10.814, -13.8], [5.885, 2.209, -13.774], [3.338, 4.265, -13.731], [0.702, 6.633, -13.728], [4.412, 8.966, -13.668], [1.782, 2.412, -12.631], [0.874, 8.864, -12.596], [5.706, 4.897, -12.625], [3.957, 0.257, -12.513], [2.862, 6.231, -12.544], [0.122, 0.306, -12.25], [5.083, 7.354, -12.221], [4.249, 2.693, -12.199], [1.562, 8.24, -10.672], [6.203, 5.364, -10.599], [3.298, 10.875, -10.537], [1.573, 2.698, -10.564], [3.025, 5.559, -10.552], [4.756, 8.117, -10.46], [0.069, 0.019, -10.375], [4.664, 2.766, -10.352], [1.52, 4.519, -9.92], [0.042, 7.209, -9.904], [1.676, 10.042, -9.871], [6.261, 1.854, -9.856], [3.137, 1.789, -9.825], [4.828, 9.925, -9.826], [3.132, 7.359, -9.834], [4.591, 4.585, -9.832], [1.556, 4.532, -7.933], [0.03, 7.249, -7.92], [1.61, 9.982, -7.899], [3.132, 7.279, -7.887], [3.125, 1.798, -7.862], [4.684, 4.568, -7.879], [4.743, 9.971, -7.865], [6.288, 1.833, -7.874], [0.023, 0.008, -7.331], [4.705, 2.729, -7.327], [4.735, 8.16, -7.324], [6.283, 5.444, -7.327], [1.563, 2.724, -7.309], [3.112, 5.458, -7.318], [3.17, 10.883, -7.297], [1.573, 8.181, -7.307], [0.011, 0.003, -5.428], [3.155, -0.003, -5.408], [1.572, 2.731, -5.416], [-0.004, 5.447, -5.431], [4.714, 2.73, -5.427], [3.131, 5.453, -5.425], [1.57, 8.176, -5.418], [4.724, 8.162, -5.428], [4.731, 9.984, -4.764], [1.577, 9.992, -4.756], [-0.003, 1.82, -4.765], [4.71, 4.544, -4.766], [3.146, 1.818, -4.761], [1.566, 4.542, -4.755], [0.002, 7.26, -4.758], [3.145, 7.268, -4.76], [4.718, 9.988, -2.798], [1.573, 9.988, -2.798], [0.0, 1.816, -2.798], [4.718, 4.54, -2.798], [3.145, 1.816, -2.798], [1.573, 4.54, -2.798], [0.0, 7.264, -2.798], [3.145, 7.264, -2.798], [0.0, 0.0, -2.226], [3.145, 0.0, -2.226], [1.573, 2.724, -2.226], [0.0, 5.448, -2.226], [4.718, 2.724, -2.226], [3.145, 5.448, -2.226], [1.573, 8.172, -2.226], [4.718, 8.172, -2.226], [0.0, 0.0, -0.334], [3.145, 0.0, -0.334], [1.573, 2.724, -0.334], [0.0, 5.448, -0.334], [4.718, 2.724, -0.334], [3.145, 5.448, -0.334], [1.573, 8.172, -0.334], [4.718, 8.172, -0.334], [4.718, 9.988, 0.334], [1.573, 9.988, 0.334], [0.0, 1.816, 0.334], [4.718, 4.54, 0.334], [3.145, 1.816, 0.334], [1.573, 4.54, 0.334], [0.0, 7.264, 0.334], [3.145, 7.264, 0.334], [4.718, 9.988, 2.3], [1.573, 9.988, 2.3], [0.0, 1.816, 2.3], [4.718, 4.54, 2.3], [3.145, 1.816, 2.3], [1.573, 4.54, 2.3], [0.0, 7.264, 2.3], [3.145, 7.264, 2.3], [0.0, 0.0, 2.872], [3.145, 0.0, 2.872], [1.573, 2.724, 2.872], [0.0, 5.448, 2.872], [4.718, 2.724, 2.872], [3.145, 5.448, 2.872], [1.573, 8.172, 2.872], [4.718, 8.172, 2.872], [-0.006, 0.007, 4.764], [3.146, 0.002, 4.771], [1.561, 2.726, 4.763], [0.005, 5.441, 4.77], [4.72, 2.726, 4.77], [3.157, 5.446, 4.762], [1.582, 8.171, 4.766], [4.713, 8.176, 4.762], [4.723, 9.988, 5.435], [1.562, 9.994, 5.421], [-0.004, 1.815, 5.448], [4.72, 4.536, 5.447], [3.138, 1.828, 5.412], [1.592, 4.54, 5.433], [-0.002, 7.266, 5.402], [3.153, 7.253, 5.439], [0.03, 5.462, 7.91], [4.695, 2.694, 8.015], [6.292, 7.273, 7.346], [3.121, 1.832, 7.366], [4.72, 9.984, 7.402], [1.552, 9.997, 7.377], [3.156, 7.248, 7.41], [6.288, 1.81, 7.428], [1.614, 4.541, 7.386], [4.736, 8.152, 7.97], [1.565, 8.175, 7.902], [3.138, 0.016, 7.898], [1.568, 2.744, 7.973], [4.733, 4.523, 7.421], [6.273, 10.894, 8.043], [3.18, 5.438, 8.05], [6.325, 3.874, 10.727], [4.764, 8.182, 9.872], [3.099, 0.061, 9.774], [1.558, 8.212, 9.797], [1.528, 2.777, 9.921], [0.062, 10.867, 9.976], [3.192, 5.417, 9.979], [3.191, 9.144, 10.593], [0.218, 5.546, 9.732], [4.301, 1.455, 10.32], [1.596, 0.936, 10.761], [6.228, 9.012, 10.952], [4.81, 2.846, 11.376], [1.626, 6.425, 10.796], [3.097, 3.72, 11.067], [4.274, 6.633, 11.394], [5.515, 0.236, 12.039], [0.793, 5.051, 12.594], [1.96, 9.362, 12.579], [4.303, 8.995, 12.882], [5.299, 2.852, 13.155], [0.182, 7.378, 12.945], [3.001, 4.916, 13.19], [1.43, 0.743, 13.139], [3.816, 0.761, 13.765], [1.407, 3.034, 13.912], [5.151, 5.355, 13.959], [2.617, 7.322, 13.8], [6.314, 9.702, 14.028], [4.892, 7.742, 14.972], [3.671, 3.267, 14.918], [1.171, 5.554, 15.012], [2.459, 9.812, 14.929], [6.077, 1.244, 14.931], [3.494, 5.742, 15.808], [2.216, 1.318, 15.727], [5.979, 3.626, 15.777], [0.96, 7.926, 15.754], [4.679, 10.201, 15.851], [0.723, 10.404, 16.772], [5.761, 6.076, 16.807], [3.239, 8.201, 16.754], [4.474, 1.699, 16.743], [1.998, 3.841, 16.748], [5.534, 8.548, 17.741], [4.317, 4.185, 17.723], [1.822, 6.28, 17.679], [3.04, 10.68, 17.704], [0.531, 1.974, 17.673], [4.071, 6.654, 18.761], [2.84, 2.263, 18.636], [0.369, 4.394, 18.684], [1.608, 8.723, 18.621], [5.353, 0.069, 18.669], [1.393, 0.336, 19.543], [0.131, 6.845, 19.566], [3.862, 9.125, 19.626], [5.186, 2.529, 19.554], [2.707, 4.696, 19.589]]}}], "notes_on_the_results": {"notes": ["in cell 2 the two interfaces together hold much more N than the semiconductor's formula gives, as the search could add and remove atoms; a real contact with less N to draw on could have another barrier", "the search could add or remove atoms at the chemical potentials given, as if from a reservoir, and the interface energy includes what that gained; had the two crystals been their only source, with pure elements left over or the alloy's proportions shifted, the same cells would give 1.95 J/m², or less if those elements reacted in turn"]}, "run_times": ["structure search with the learned potential PET-MAD, 2 runs (205 to 220 atoms): 1,067 to 1,640 s each on 16 vCPUs (AMD EPYC).", "r²SCAN relaxation of a contact's cell in our DFT code, 2 runs (205 to 220 atoms): 705 to 853 s each on 16 vCPUs (Intel Xeon).", "r²SCAN single point of a contact's cell in our DFT code, 2 runs (205 to 220 atoms): 198 to 243 s each on 32 vCPUs (Intel Xeon).", "r²SCAN single point of the bulk semiconductor in our DFT code (4 atoms): 4 s on 16 vCPUs (AMD EPYC).", "r²SCAN single points of the bulk references in our DFT code, 4 runs (1 to 4 atoms): 5 to 15 s each on 8 vCPUs (AMD EPYC, Intel Xeon).", "r²SCAN single points of the bulk references in our DFT code, 3 runs (1 to 4 atoms): 4 to 7 s each on 16 vCPUs (AMD EPYC)."]}